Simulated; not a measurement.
{"formula": "U(PO4)F2", "space_group": "Pmmn", "property": "band gap", "method": {"name": "HSE06, without phonons or spin–orbit coupling", "program": "dft", "known_error": "We have no test on such magnets, and in our tests on four magnetic dioxides of actinides HSE06 missed the measured gap by 0.3 eV on average."}, "notes": ["Whether the gap is direct is judged in the zone of the magnetic cell, which is twice as large as the crystal's primitive cell and folds its bands.", "Spin–orbit coupling, which is left out, splits a partly filled f shell, and may change this gap markedly.", "The remaining notes are on the crystal's structure and ground state.", "A partly filled 5f shell has several states in r²SCAN, and a calculation can end in one that is up to 0.1 eV per atom above the lowest, with another gap and another ranking of the magnetic orders.", "The ground state's moments on uranium are the spins alone, without the orbital moments that spin–orbit coupling brings. The real moments on uranium, and their order, may be quite different, or they may vanish.", "r²SCAN puts the filled 5f levels of uranium too high and the empty ones too low, so the real gap may be much wider than r²SCAN's, as it was by 1.5 to 2 eV in our tests of three dioxides.", "r²SCAN+rVV10 can choose the wrong magnetic order, or give one to a crystal that really has none."], "caution": "The crystal's structure or ground state is in some doubt; see the notes after the results.", "structure": {"origin_choice": 2, "cell": {"a": 5.6, "b": 6.859, "c": 7.048}, "sites": [["U", "2a", 0.25, 0.25, 0.2438], ["P", "2b", 0.25, 0.75, 0.0975], ["O", "4e", 0.25, 0.567, 0.2208], ["O", "4f", 0.5255, 0.25, 0.0291], ["F", "4f", -0.0031, 0.25, 0.4473]], "relaxed_in": "r²SCAN+rVV10", "starting_structure": "a calculated one from the Alexandria database"}, "values": {"band_gap_eV": 4.13, "gap_type": "direct", "least_direct_gap_eV": 4.13, "band_gap_with_spin_orbit_eV": null, "sizes_of_the_largest_moments_within_atomic_spheres_μB": {"U": 0.84}}, "ground_state": {"method": "r²SCAN+rVV10", "program": "dft", "energy_above_hull_meV_per_atom": 0, "band_gap_eV": 1.89, "band_gap_with_spin_orbit_eV": 1.55, "magnetic_order": "antiferromagnetic", "kind_of_order_is_decided_in_this_method": false}, "notes_on_the_results": {"notes": ["HSE06 with spin–orbit coupling isn't set up here for magnets. The change that the coupling makes in r²SCAN+rVV10 would leave a gap of 3.79 eV, but what it does to this partly filled shell there needn't hold in HSE06.", "The remaining notes are on the crystal's structure and ground state.", "The magnetic order is undecided, since the lowest states are too close to rank with confidence.", "The gap depends on the order: in r²SCAN+rVV10 and on the same k-points, another state, with a net moment of 1.0 μB per formula unit, has a gap that is 0.10 eV narrower."]}, "run_times": {"this_property": ["HSE06 single point with band energies, 2 runs (32 atoms, 3×3×3 k-mesh, bands at 7 k-points, spin-polarised): 5.8 to 8.2 min each on 32 vCPUs (Intel Xeon).", "PBEsol+U single point, 2 runs (32 atoms, 8 k-points, spin-polarised): 25 to 28 s each on 4 vCPUs (Intel Xeon).", "PBEsol+U search for the lowest filling of the orbitals (32 atoms, 8 k-points, spin-polarised, light settings): 2.9 min on 4 vCPUs (Intel Xeon).", "Together these used 7.7 vCPU-hours."]}}